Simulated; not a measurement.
{"formula": "Pd4PtBi", "space_group": "C2/m", "property": "optical response and colour of a metal", "method": {"name": "r²SCAN", "program": "dft", "known_error": "In our tests on 21 metals, its reflectance near 633 nm missed the measured one by 4 percentage points in the median, but by 19 to 28 in copper, TiN and AuAl₂, and in an earlier test by 38 in VN."}, "notes": ["The spectrum is that of independent particles, without local fields or spin–orbit coupling. The free electrons' damping isn't calculated, but taken as 0.1 eV. The transitions between bands are smeared by 0.1 eV, and their lifetimes, which would smooth peaks and dips, are left out.", "A reflectance is a flat surface's at normal incidence, and the colour is that of its mirror reflection in daylight. They and ε are means over polarisations. The film is free-standing and has that mean ε, and the sunlight is AM1.5G. The sphere is far smaller than the wavelength, and a value for a range is a mean over photon energy.", "The lowest plasmon is taken as the first energy at which ε₁ rises through zero with an ε₂ under 2, or under 5 if that zero is sharp."], "values": {"unscreened_plasma_energy_of_free_electrons_eV": 3.79, "least_unscreened_plasma_energy_over_polarisations_eV": 3.36, "polarisation_of_plasmon_and_onset": "in the direction in which the crystal conducts best", "lowest_plasmon_eV": null, "interband_onset_eV": null, "reflectance_percent": {"450 nm": 59, "550 nm": 65, "633 nm": 66, "650 nm": 66}, "permittivity_at_633_nm": {"ε1": -10, "ε2": 25}, "interband_ε2": {"0.5 eV": 110, "0.75 eV": 73, "1 eV": 57, "1.25 eV": 45, "1.5 eV": 33, "2 eV": 24, "3 eV": 11, "5 eV": 6.2}, "plasmonic_quality_−ε1/ε2_at_633_nm": 0.41, "colour_CIELAB": {"L*": 84, "a*": -1, "b*": 4, "C*": 4}, "sunlight_absorbed_by_an_opaque_piece_percent": 33, "daylight_through_a_10_nm_film_percent": 20, "width_of_hyperbolic_range_eV": 0.0, "absorption_of_a_small_sphere_in_water_um2_per_um3": {"400 to 700 nm": 16, "700 to 1350 nm": 3.6}, "mean_interband_ε2_from_800_to_2500_nm": 60}, "structure": {"cell": {"a": 4.948, "b": 8.597, "c": 4.896, "beta": 108.59}, "sites": [["Pd", "4g", 0, 0.3288, 0], ["Pd", "4h", 0, 0.1647, 0.5], ["Pt", "2a", 0, 0, 0], ["Bi", "2d", 0, 0.5, 0.5]], "relaxed_in": "r²SCAN", "starting_structure": "a calculated one from the Alexandria database"}, "ground_state": {"method": "r²SCAN", "program": "dft", "energy_above_hull_meV_per_atom": 13, "magnetic_order": "none"}, "notes_on_the_results": {"notes": ["The DFT code found the electrons' ground state again for the spectrum, with its own PAW datasets, at the structure that an earlier build had relaxed. The spectrum's ε₁ includes, at each photon energy, the part from the empty bands above those that are summed, and from the atoms' cores where their datasets allow that.", "The free electrons' plasma energy is 3.79 eV (4.0 at 10° from a, 4.0 along b and 3.4 at 29° from c). The plasmon is given for light polarised in the direction in which the crystal conducts best. That polarisation's ε₁ first rises through zero at 8.38 eV, but with an ε₂ of 3.1 that is too damped to count as a plasmon. With such a loss a zero counts only if its width is under a fifth of its energy, and this one's width is 5.87 eV. That polarisation has no plasmon up to 24 eV.", "For light polarised in the direction in which the crystal conducts best, the ε₂ of the transitions between bands is already over 1 at 0.3 eV, the lowest energy that is looked at, so no onset is given.", "At 633 nm, depending on the polarisation, the reflectance runs from 62 to 68%, a contrast of 6 points.", "The absorption of a small sphere of it in water has no strong, clear peak between 0.5 and 5 eV, but rises to 79 μm² per μm³ by 5 eV. The sphere's plasmon needs ε₁ near −3.5 and a small ε₂.", "From 0.34 eV to 0.54 eV, ε₁ is negative for one polarisation and positive for another. But to count as hyperbolic it has to be larger in size than ε₂ in both, and no such range is 0.05 eV wide. Within that stretch it comes nearest at 0.41 eV, where ε is −18 + 119i at 14° from a and 9.7 + 125i at 32° from c."]}, "run_times": {"this_property": ["r²SCAN single point with independent-particle optics (6 atoms, 600 k-points, 57 empty bands, k·p interpolation between the k-points): 33 s on 16 vCPUs (Intel Xeon)."]}}